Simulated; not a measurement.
{"formula": "Tl3MnSc3S8", "space_group": "R-3m", "property": "magnetic ground state among collinear orders", "method": {"name": "r²SCAN", "program": "dft", "known_error": "On metals of V to Ni other than oxides and halides in our tests, it told rightly whether a magnet has a net moment or is an antiferromagnet in 82 of 96, made strong magnets' net moments 14% too large on average, and gave moments to 13 of 22 that have no magnetic order. Its competing phases and elements may have used any of our builds. Put on one zero, their energies agreed within 0.13 meV per atom in nine of ten, but about one magnetic run in fifty ended in another state."}, "notes": ["The moments are spins alone, and a site's is that within a sphere whose radius is about 0.4 of its atom's shortest bond.", "A label such as S2 counts that element's sites, in the structure's order.", "The values with spin–orbit coupling rest on a further run, with no atom moved and the spins started along c. All the others leave it out.", "Plain r²SCAN's moments in the antiferromagnetic metals that we tested were about right where the measured ones are large, but 1 to 2 μB too high where those are about 2 μB or less. Plain r²SCAN also gives moments, small or large, to many metals that have no magnetic order."], "caution": "Some of these results are doubtful; see the notes after them.", "structure": {"cell": {"a": 7.389, "c": 22.738}, "sites": [["Tl", "9d", 0.5, 0, 0.5], ["Mn", "3a", 0, 0, 0], ["Sc", "9e", 0.5, 0, 0], ["S", "6c", 0, 0, 0.2705], ["S", "18h", 0.156, 0.844, 0.0597]], "relaxed_in": "r²SCAN", "starting_structure": "a calculated one from the Alexandria database"}, "values": {"magnetic_order": "antiferromagnetic", "kind_of_order_is_decided_in_this_method": false, "net_moment_μB_per_formula_unit": 0.0, "site_moments_μB": {"Mn": [3.11, -3.11], "S2": [0.04, -0.04]}, "with_spin_orbit": {"sizes_of_spin_moments_μB": {"Mn": 3.11}}, "without_it_on_the_same_k_points": {"sizes_of_spin_moments_μB": {"Mn": 3.11}}, "list_of_orders": [{"order": "the ground state's order (spins opposed in 2/3 of the Mn–Mn pairs at 7.39 Å and 2/3 at 8.69 Å)", "energy_meV_per_magnetic_atom": -3.4}, {"order": "spins opposed in none of the Mn–Mn pairs at 7.39 Å and all at 8.69 Å", "energy_meV_per_magnetic_atom": -1.8}, {"order": "spins opposed in 2/3 of the Mn–Mn pairs at 7.39 Å and 1/3 at 8.69 Å", "energy_meV_per_magnetic_atom": -1.2}, {"order": "parallel spins", "energy_meV_per_magnetic_atom": 0}]}, "ground_state": {"method": "r²SCAN", "program": "dft", "energy_above_hull_meV_per_atom": 42}, "notes_on_the_results": {"notes": ["By their coarse meshes of k-points, the list's energies can be several meV off.", "The magnetic order is undecided, since the lowest states are too close to rank with confidence. One of them has a net moment of 3.0 μB per formula unit, and the values are for another. Spins are opposed in 2/3 of the Mn–Mn pairs at 7.39 Å and in 2/3 at 8.70 Å. The spins form alternating (012) layers, 5.6 Å apart. With its spins parallel, the net moment is 3.03 μB per formula unit, which counts the spin outside the spheres too.", "This is the lowest state found from four collinear starts. The list's distances and energies, per Mn, are from rougher runs with fewer k-points, on the structure relaxed from parallel spins. With the two compared states relaxed and with the full k-points, this state lies 3.8 meV per Mn below parallel spins.", "The ground state's bands, in r²SCAN, touch or overlap only slightly, and that functional can close a real gap."]}}